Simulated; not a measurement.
{"series": "The residual resistivity of silicides with Ag on sites of the other element, about 12 for each 100 of all the crystal's sites", "what_changes": "the host", "about": "These values are gathered from the members' own records, and the series may have further members that aren't given here. A pair of members is compared in the methods that have both. The methods disagree on it if two put it in opposite orders, each by more than any stated margin, and it's otherwise too close to tell if one is within that margin. Signs are counted likewise. A percentage is null where the mean size is within the margin. Agreement between methods doesn't show that they're right.", "quantities": [{"quantity": "the residual resistivity, in µΩ·cm", "methods_and_checks": ["The Kubo–Greenwood formula on plane-wave DFT in VASP, with our own extrapolation from an added scattering rate η to none, in three random supercells of about 200 sites, with their atoms at rest after relaxations by a learned potential and then PBEsol. The cells' scatter leaves a value unsure by several per cent or more, in all the methods alike, so close members' order is unsure. We didn't calculate whether a crystal would hold so much disorder. We compared about 680 of our results with about 3 defects for each 100 sites, in PBEsol, with the dilute limit by another method and program, which they needn't match exactly. In hosts with ample carriers, about 530 defects with no spin gave a median of 0.99 times that limit, with four fifths between 0.78 and 1.22 times, and all between 0.3 and 2.5. Another 70 weak scatterers, whose limit is under 5 µΩ·cm, gave 0.8 to 2.3 times, and 34 that were run with spin 0.2 to 1.9. In semimetals and other hosts with few carriers, 46 gave 0.1 to 3.3 times. That leaves out the cases that we call unresolved and ten whose guests lay in another place, and no larger amount was compared. The functionals share these errors, so their spread is no bound on them. This method narrowly passed its lab check on crystals. r²SCAN (or PBEsol, for three with moments) was off by a factor of 1.32 on average, where our limit for passing is 1.35, against the measured residual resistivities of 21 crystals with 2 to 26% of vacancies or solutes. It gave 0.6 to 1.3 times the measured value, but 3.5 times for one nitride whose perfect crystal is unstable. It put in the right order all ten pairs that differ only in amount, and whose measured values differ by over 20%. None had interstitials or exchanged atoms, and none was of NiAl, TiN, Ru, Mo, Rh or Ir."], "members": [{"member": "CoSi2 (fluorite), with 12.1 for each 100 of all its sites, which is 36% of its Co sites", "r²SCAN": 42.8, "PBEsol": 41.0, "LDA": 40.4}, {"member": "NiSi (MnP type), with 12.0 for each 100 of all its sites, which is 24% of its Ni sites", "note": "In LDA a higher range of η moves the value by over 20%.", "r²SCAN": 21.8, "PBEsol": 20.6, "LDA": 20.2}, {"member": "TiSi2 (C54), with 11.9 for each 100 of all its sites, which is 36% of its Ti sites", "r²SCAN": 169.0, "PBEsol": 165.0, "LDA": 166.0}], "agreement": {"margin": 2.0, "all methods": {"on_each_member's_sign": {"agree": 3, "disagree": 0}, "on_each_pair's_order": {"agree": 3, "disagree": 0}}, "PBEsol against r²SCAN": {"on_each_member's_sign": {"agree": 3, "disagree": 0}, "on_each_pair's_order": {"agree": 3, "disagree": 0}, "mean_difference": -2.33, "mean_absolute_difference_as_percent_of_the_mean_size": 3.0, "mean_absolute_difference_in_changes_between_members_as_percent_of_their_mean_size": 1.9}, "LDA against r²SCAN": {"on_each_member's_sign": {"agree": 3, "disagree": 0}, "on_each_pair's_order": {"agree": 3, "disagree": 0}, "mean_difference": -2.33, "mean_absolute_difference_as_percent_of_the_mean_size": 3.0, "mean_absolute_difference_in_changes_between_members_as_percent_of_their_mean_size": 1.0}}}]}